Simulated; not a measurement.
{"formula": "MoCrAl2B2", "space_group": "Amm2", "property": "plasma frequency and Fermi velocity", "method": {"name": "r²SCAN", "program": "The DFT code and BoltzTraP2 26.3.1", "known_error": "In our tests on 28 metals, its plasma frequencies missed the measured ones by 13% in the median and were mostly too high, most of all in the magnets Fe and FeSn, at 1.7 and 2.6 times the measured."}, "notes": ["BoltzTraP2 interpolated the bands from 1306 irreducible k-points. The sums over the Fermi surface are at 300 K, without spin–orbit coupling. The plasma frequency is Drude's, unscreened. All electrons are taken to have one mean free path λ, which isn't calculated. Correlations that make electrons heavier are left out.", "The remaining notes are on the crystal's structure and ground state.", "r²SCAN puts the magnetic metals Cr, Fe and Co too low in energy beside many of their compounds, so one that has been made can seem unstable, most of all where that element is among its competing phases."], "values": {"plasma_frequency_eV": 2.22, "rms_fermi_velocity_1e5_m_per_s": 2.86, "resistivity_times_mean_free_path_1e-16_ohm_m2": 31.9, "lowest_plasma_frequency_eV": 1.18, "highest_plasma_frequency_eV": 2.87, "resistivity_times_mean_free_path_along_best_axis_1e-16_ohm_m2": 19.5, "resistivity_times_mean_free_path_along_worst_axis_1e-16_ohm_m2": 96.4}, "structure": {"cell": {"a": 3.031, "b": 3.108, "c": 13.868}, "sites": [["Mo", "2a", 0, 0, 0], ["Cr", "2b", 0.5, 0, 0.174], ["Al", "2a", 0, 0, 0.7793], ["Al", "2b", 0.5, 0, 0.3877], ["B", "2a", 0, 0, 0.6235], ["B", "2b", 0.5, 0, 0.5582]], "relaxed_in": "r²SCAN", "starting_structure": "a calculated one from the Materials Project"}, "ground_state": {"method": "r²SCAN", "program": "dft", "energy_above_hull_meV_per_atom": 31, "magnetic_order": "none"}, "notes_on_the_results": {"notes": ["The plasma frequency is 2.87 eV along b, 2.27 along a and 1.18 along c, with a root mean square of 2.22. On their own k-mesh, these sums have 0.25 states per eV and atom at the Fermi level.", "The resistivity times λ is 19.5 × 10⁻¹⁶ Ω m² along b, 30.9 along a and 96.4 along c, with a harmonic mean of 31.9."]}, "run_times": {"this_property": ["r²SCAN single point with band energies, 3 runs (6 atoms, 720 k-points): from 12 s (bands at 320 k-points) to 16 s (bands at 216 k-points) on 4 vCPUs (AMD EPYC), summing to 42 s.", "r²SCAN single point with band energies, 2 runs (6 atoms, 720 k-points): 9 s (bands at 528 k-points) and 12 s (bands at 1,306 k-points) on 16 vCPUs (AMD EPYC).", "BoltzTraP2, band interpolation and Boltzmann transport, 3 runs (6 atoms, 5 bands): from 4 s (216 irreducible k-points) to 11 s (1,306 irreducible k-points) on 4 vCPUs, summing to 19 s.", "Together these used 9.7 vCPU-minutes."]}}